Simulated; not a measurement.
{"series": "on bare Ir(111): first MCl₅ dissociates at its bond to Cl; and in this step the fragment gives Cl to the face", "what_changes": "the central atom M", "about": "These values are gathered from the members' own records, and the series may have further members that aren't given here. A pair of members is compared in the methods that have both. The methods disagree on it if two put it in opposite orders, each by more than any stated margin, and it's otherwise too close to tell if one is within that margin. Signs are counted likewise. A percentage is null where the mean size is within the margin. Agreement between methods doesn't show that they're right.", "quantities": [{"quantity": "the reaction energy, in eV", "methods_and_checks": ["Plane-wave PAW DFT on slabs in the DFT code, with no zero-point terms. A learned potential proposed the structures, r²SCAN+rVV10 converged them, and any other method is a single point on those. This sort of step hasn't been checked against measurements. Where 17 of our saddles' energies from the gas were set against experiments, mostly for small molecules on silicon and metals, r²SCAN+rVV10 was off by 0.38 eV on average (70% of their mean size), and too low in 16. On the same structures the error was 0.30 eV (55%) in rev-vdW-DF2, 0.28 eV (51%) in RPBE. RPBE has no dispersion term, so can put a state that dispersion binds, as it does a large adsorbed molecule, far too high. The methods' agreement is therefore also counted without it."], "members": [{"member": "Mo", "r²SCAN+rVV10": 0.15, "rev-vdW-DF2": 0.02, "RPBE": 0.08}, {"member": "W", "r²SCAN+rVV10": -0.18, "rev-vdW-DF2": -0.14, "RPBE": -0.05}], "agreement": {"margin": 0.03, "all methods but RPBE": {"on_each_member's_sign": {"agree": 1, "disagree": 0, "too_close_to_tell": 1}, "on_each_pair's_order": {"agree": 1, "disagree": 0}}, "all methods": {"on_each_member's_sign": {"agree": 1, "disagree": 0, "too_close_to_tell": 1}, "on_each_pair's_order": {"agree": 1, "disagree": 0}}, "rev-vdW-DF2 against r²SCAN+rVV10": {"on_each_member's_sign": {"agree": 1, "disagree": 0, "too_close_to_tell": 1}, "on_each_pair's_order": {"agree": 1, "disagree": 0}, "mean_difference": -0.045, "mean_absolute_difference_as_percent_of_the_mean_size": 51.5, "mean_absolute_difference_in_changes_between_members_as_percent_of_their_mean_size": 51.5}, "RPBE against r²SCAN+rVV10": {"on_each_member's_sign": {"agree": 2, "disagree": 0}, "on_each_pair's_order": {"agree": 1, "disagree": 0}, "mean_difference": 0.03, "mean_absolute_difference_as_percent_of_the_mean_size": 60.6, "mean_absolute_difference_in_changes_between_members_as_percent_of_their_mean_size": 60.6}}}]}